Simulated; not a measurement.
{"material": "amorphous Al₀.₆Y₀.₄O₁.₂₉N₀.₁₄ on GaN", "family": "amorphous insulators on GaN and silicon carbide", "design": {"channel": "GaN", "host": "Al", "guest": "Y", "share": 0.4, "nitrogen": 0.1}, "what": "one cell of amorphous Al₀.₆Y₀.₄O₁.₂₉N₀.₁₄", "formula": "Al28Y19N7O60", "method": "Quenched from the melt with the learned potential PET-MAD, which also gave the vibrations, and relaxed with its cell in r²SCAN (our DFT code). The gap with vibrations is from one snapshot, so its difference from the gap at rest is noisy. A gap is at Γ. It passes over one filled level for every 20 anions, and up to as many empty ones that are spread over fewer than ten atoms. The optical permittivity is from r²SCAN in VASP.", "check_against_measurements": {"summary": "Barriers for holes were compared with 18 photoemission values from three groups, mostly of simple oxides on GaN. A change of insulator within one group's values was 0.63 eV off, against 1.03 eV for predicting no change, but among the metal oxides alone it was hardly better than predicting no change. Barriers for electrons failed the same check (1.6 eV off, no better than no change), and oxynitrides, the interface's own dipole and the other properties are unchecked.", "properties": {"barrier for holes": {"bar": "missed, with an error in a change of 0.63 eV, where 0.5 was allowed and predicting no change gives 1.03", "least_change_taken_as_resolved": "0.65 eV"}}, "failed": {"barrier for electrons": "an error in a change of 1.63 eV, against a bar of 0.50 and 1.60 for predicting no change"}}, "known_limit": "Against 12 measured cases on GaN and SiC, ten of this method's conduction edges were within about 0.8 eV, as often high as low. MgO's was about 3 eV too low, and that of an oxide of Al and Ti 1.5 eV too high. So a change in the barrier for electrons between insulators was no better than predicting none.", "caveats": ["By our own rule, a cell is partly crystallised if its cations' strongest Bragg peak is over half a perfect crystal's. Glassy ones have 0.15 to 0.4 of it, and some lie between.", "The hybrid's gaps of these glasses can miss those of real films by about 2 eV either way. Silica's is 9.9 eV against a measured 8.9 (Afanas'ev and Stesmans, 2000), and MgO's barriers on GaN are 2.3 eV for holes and 0.1 for electrons, against a measured 1.2 and 2.8 (Supardan and colleagues, 2019)."], "quench_ps": 13.8, "partly_crystallised": false, "density_g_cm3": 3.895, "optical_permittivity_zz": 3.316, "gap_ev": {"r2scan": 3.875, "hse06": 4.758, "dielectric_dependent_pbe0": 5.942, "dielectric_dependent_pbe0_with_vibrations": 5.759}, "cations": {"Al": {"anions_around": 4.107, "median_bond_angstrom": 1.792}, "Y": {"anions_around": 6.632, "median_bond_angstrom": 2.327}}, "largest_force_left_ev_angstrom": 0.058, "structure_from_learned_potential": {"lattice_angstrom": [[11.441, 0.0, 0.0], [0.0, 11.441, 0.0], [0.0, 0.0, 11.441]], "sites_fractional": [["O", 0.6533, 0.9319, 0.2962], ["O", 0.1613, 0.9308, 0.0198], ["O", 0.181, 0.4845, 0.0785], ["Al", 0.5262, 0.9419, 0.3872], ["O", 0.1953, 0.8023, 0.6804], ["Y", 0.6823, 0.8812, 0.6432], ["Al", 0.5187, 0.9304, 0.9095], ["O", 0.3553, 0.7079, 0.5184], ["Y", 0.0385, 0.0029, 0.1931], ["Y", 0.9226, 0.6608, 0.8944], ["Y", 0.7185, 0.5101, 0.3963], ["O", 0.9222, 0.1078, 0.3387], ["N", 0.8402, 0.2549, 0.1371], ["O", 0.0329, 0.1356, 0.0387], ["O", 0.0161, 0.9958, 0.8372], ["Y", 0.0325, 0.3511, 0.0989], ["Al", 0.6992, 0.3197, 0.6177], ["Y", 0.1376, 0.651, 0.1532], ["O", 0.9182, 0.3079, 0.7038], ["Y", 0.3773, 0.1467, 0.715], ["O", 0.7624, 0.5704, 0.8429], ["Al", 0.8394, 0.2317, 0.2977], ["Al", 0.2082, 0.6955, 0.7867], ["Al", 0.1728, 0.4847, 0.9275], ["O", 0.1117, 0.3315, 0.266], ["O", 0.4839, 0.0878, 0.4104], ["O", 0.47, 0.1559, 0.1473], ["O", 0.9272, 0.8424, 0.2899], ["Al", 0.2239, 0.3535, 0.5085], ["O", 0.955, 0.7916, 0.7353], ["N", 0.2089, 0.1277, 0.8186], ["O", 0.2445, 0.2215, 0.4334], ["Al", 0.0442, 0.8082, 0.3908], ["O", 0.9698, 0.0892, 0.6061], ["N", 0.3502, 0.3422, 0.6182], ["O", 0.8857, 0.4758, 0.0366], ["Y", 0.2707, 0.0345, 0.4116], ["O", 0.315, 0.4877, 0.4437], ["Al", 0.399, 0.1412, 0.0102], ["N", 0.4699, 0.207, 0.8824], ["O", 0.9834, 0.7131, 0.0703], ["Al", 0.4725, 0.6757, 0.8728], ["O", 0.5469, 0.7368, 0.7424], ["O", 0.7199, 0.7713, 0.1221], ["O", 0.6788, 0.3546, 0.9892], ["Y", 0.6413, 0.0877, 0.172], ["Al", 0.3247, 0.7762, 0.2789], ["Al", 0.8974, 0.9091, 0.8125], ["Al", 0.8749, 0.1518, 0.7126], ["O", 0.7043, 0.5068, 0.1995], ["O", 0.2996, 0.0056, 0.6015], ["O", 0.8136, 0.9272, 0.4842], ["Y", 0.5508, 0.6776, 0.1288], ["O", 0.3116, 0.763, 0.1228], ["Al", 0.7777, 0.8468, 0.3551], ["Al", 0.4492, 0.3906, 0.4924], ["O", 0.873, 0.3695, 0.3582], ["O", 0.2931, 0.405, 0.8626], ["Y", 0.856, 0.649, 0.1889], ["Y", 0.8251, 0.3909, 0.8582], ["O", 0.7335, 0.1776, 0.6499], ["O", 0.4647, 0.5351, 0.7723], ["Y", 0.1768, 0.6268, 0.5196], ["O", 0.7861, 0.4417, 0.5681], ["Al", 0.3384, 0.4619, 0.7218], ["Al", 0.8776, 0.1438, 0.0244], ["O", 0.798, 0.0004, 0.747], ["O", 0.3259, 0.7558, 0.8724], ["O", 0.8379, 0.0083, 0.093], ["O", 0.5463, 0.87, 0.5175], ["O", 0.0737, 0.9518, 0.4522], ["Y", 0.4019, 0.8407, 0.6472], ["O", 0.4392, 0.6653, 0.2913], ["Al", 0.4215, 0.6069, 0.4304], ["O", 0.7618, 0.7058, 0.6117], ["Y", 0.1219, 0.9817, 0.6714], ["N", 0.1771, 0.7446, 0.3311], ["O", 0.0057, 0.547, 0.2649], ["Y", 0.2892, 0.2529, 0.2413], ["O", 0.8381, 0.1824, 0.8793], ["O", 0.3917, 0.9032, 0.3246], ["O", 0.5842, 0.3056, 0.5184], ["Y", 0.6463, 0.1306, 0.8247], ["N", 0.0781, 0.43, 0.5077], ["Al", 0.7642, 0.3977, 0.106], ["O", 0.0013, 0.713, 0.5028], ["O", 0.5265, 0.7898, 0.9701], ["Al", 0.0223, 0.4212, 0.3556], ["O", 0.2678, 0.228, 0.0394], ["Al", 0.5541, 0.2196, 0.3928], ["O", 0.1217, 0.6243, 0.8915], ["O", 0.2381, 0.573, 0.6982], ["O", 0.7539, 0.6918, 0.356], ["O", 0.687, 0.2044, 0.3194], ["O", 0.1993, 0.0773, 0.2425], ["Al", 0.7539, 0.8895, 0.0326], ["Al", 0.9133, 0.6926, 0.6252], ["Al", 0.12, 0.0523, 0.9333], ["Al", 0.9496, 0.4268, 0.6105], ["O", 0.651, 0.3727, 0.7542], ["Al", 0.9329, 0.027, 0.4706], ["O", 0.0838, 0.3567, 0.9103], ["N", 0.5256, 0.9847, 0.7576], ["Y", 0.6482, 0.5773, 0.6942], ["O", 0.3906, 0.9824, 0.9851], ["O", 0.824, 0.8286, 0.9154], ["O", 0.957, 0.5588, 0.6928], ["Y", 0.5164, 0.3963, 0.9072], ["Al", 0.2153, 0.2664, 0.8967], ["O", 0.489, 0.5703, 0.9922], ["O", 0.4498, 0.3235, 0.3478], ["Al", 0.2979, 0.8589, 0.0043], ["O", 0.5412, 0.5273, 0.4881], ["O", 0.6407, 0.9958, 0.989]]}, "structure_after_r2scan": {"lattice_angstrom": [[11.273, 0.016, 0.085], [0.016, 11.319, -0.005], [0.085, -0.005, 11.703]], "sites_fractional": [["O", 0.6562, 0.9332, 0.298], ["O", 0.1613, 0.9252, 0.0241], ["O", 0.18, 0.487, 0.0727], ["Al", 0.5271, 0.9425, 0.387], ["O", 0.1993, 0.8064, 0.683], ["Y", 0.683, 0.8903, 0.6427], ["Al", 0.5176, 0.9344, 0.9056], ["O", 0.355, 0.7122, 0.5134], ["Y", 0.0398, 0.9973, 0.191], ["Y", 0.9164, 0.6588, 0.9042], ["Y", 0.7169, 0.5052, 0.3929], ["O", 0.9267, 0.1077, 0.3383], ["N", 0.8414, 0.253, 0.1371], ["O", 0.0343, 0.1304, 0.0392], ["O", 0.0205, 0.9895, 0.841], ["Y", 0.0378, 0.3474, 0.0994], ["Al", 0.7017, 0.3163, 0.6184], ["Y", 0.1353, 0.6509, 0.1548], ["O", 0.9157, 0.305, 0.6987], ["Y", 0.3805, 0.1474, 0.7167], ["O", 0.7565, 0.569, 0.8441], ["Al", 0.8426, 0.2311, 0.2949], ["Al", 0.2029, 0.6981, 0.7872], ["Al", 0.1687, 0.4851, 0.9258], ["O", 0.1175, 0.3365, 0.263], ["O", 0.4817, 0.0895, 0.4039], ["O", 0.4688, 0.16, 0.1435], ["O", 0.9258, 0.8418, 0.2939], ["Al", 0.2239, 0.3536, 0.5065], ["O", 0.9605, 0.7849, 0.7431], ["N", 0.2105, 0.1251, 0.8207], ["O", 0.2455, 0.2222, 0.43], ["Al", 0.0424, 0.8066, 0.3929], ["O", 0.9726, 0.0896, 0.6041], ["N", 0.3476, 0.3423, 0.6174], ["O", 0.8882, 0.4758, 0.0318], ["Y", 0.2667, 0.0317, 0.4128], ["O", 0.3153, 0.4879, 0.4462], ["Al", 0.3977, 0.1439, 0.0102], ["N", 0.4684, 0.2099, 0.8835], ["O", 0.9803, 0.7159, 0.0747], ["Al", 0.4701, 0.6763, 0.8684], ["O", 0.5433, 0.7384, 0.7395], ["O", 0.7107, 0.7704, 0.1191], ["O", 0.6823, 0.3522, 0.9866], ["Y", 0.6415, 0.0894, 0.1733], ["Al", 0.3259, 0.7747, 0.2795], ["Al", 0.8995, 0.9047, 0.8156], ["Al", 0.8748, 0.1481, 0.7103], ["O", 0.7079, 0.5019, 0.2007], ["O", 0.301, 0.0115, 0.6007], ["O", 0.8135, 0.9317, 0.4852], ["Y", 0.5363, 0.6819, 0.1217], ["O", 0.3234, 0.763, 0.1247], ["Al", 0.7768, 0.8482, 0.3617], ["Al", 0.4502, 0.3911, 0.495], ["O", 0.8745, 0.3683, 0.3566], ["O", 0.2898, 0.4051, 0.8591], ["Y", 0.8493, 0.6523, 0.1927], ["Y", 0.832, 0.39, 0.8563], ["O", 0.7314, 0.1711, 0.6502], ["O", 0.4656, 0.5345, 0.7713], ["Y", 0.178, 0.6275, 0.5229], ["O", 0.7851, 0.4406, 0.5642], ["Al", 0.3373, 0.4617, 0.7215], ["Al", 0.8779, 0.1419, 0.0239], ["O", 0.8043, 0.9992, 0.7489], ["O", 0.3198, 0.7535, 0.8766], ["O", 0.8341, 0.0068, 0.0932], ["O", 0.5481, 0.8763, 0.5171], ["O", 0.0755, 0.9499, 0.4533], ["Y", 0.4024, 0.8422, 0.6443], ["O", 0.4394, 0.6608, 0.2915], ["Al", 0.4233, 0.6075, 0.4298], ["O", 0.7638, 0.7131, 0.6181], ["Y", 0.1238, 0.9853, 0.6752], ["N", 0.1756, 0.7452, 0.3278], ["O", 0.0033, 0.5493, 0.2641], ["Y", 0.2949, 0.2495, 0.2434], ["O", 0.8417, 0.1817, 0.8808], ["O", 0.3933, 0.9016, 0.3253], ["O", 0.5849, 0.302, 0.5216], ["Y", 0.6476, 0.1364, 0.8285], ["N", 0.0769, 0.4304, 0.5039], ["Al", 0.7659, 0.3966, 0.1022], ["O", 0.0013, 0.7149, 0.5079], ["O", 0.524, 0.7922, 0.9625], ["Al", 0.0241, 0.4231, 0.3535], ["O", 0.2637, 0.23, 0.0388], ["Al", 0.5569, 0.2205, 0.3954], ["O", 0.1143, 0.6231, 0.8874], ["O", 0.2382, 0.5765, 0.6977], ["O", 0.7514, 0.6915, 0.3598], ["O", 0.6887, 0.2041, 0.3187], ["O", 0.1992, 0.0748, 0.2448], ["Al", 0.7481, 0.8895, 0.0321], ["Al", 0.9155, 0.6917, 0.632], ["Al", 0.1227, 0.0467, 0.9354], ["Al", 0.9476, 0.4251, 0.6063], ["O", 0.6547, 0.3675, 0.7542], ["Al", 0.9361, 0.0298, 0.4697], ["O", 0.0797, 0.3547, 0.9111], ["N", 0.5257, 0.9893, 0.757], ["Y", 0.651, 0.5781, 0.6922], ["O", 0.3887, 0.9845, 0.9841], ["O", 0.82, 0.8287, 0.9167], ["O", 0.9533, 0.5531, 0.6922], ["Y", 0.52, 0.3993, 0.9055], ["Al", 0.2148, 0.2654, 0.8972], ["O", 0.4831, 0.5719, 0.9874], ["O", 0.4559, 0.3282, 0.3509], ["Al", 0.3011, 0.8555, 0.0054], ["O", 0.5421, 0.5283, 0.4908], ["O", 0.6377, 0.9997, 0.9879]]}, "run_times": ["r²SCAN and HSE06 on the channel's crystal in our DFT code (4 atoms): 11 s on 16 vCPUs (Intel Xeon).", "melt, quench and vibrations of the glass with PET-MAD, 6 runs (114 atoms): 3,074 to 3,183 s each on 4 vCPUs (AMD EPYC).", "r²SCAN relaxation of the glass in our DFT code, 6 runs (114 atoms): 112 to 227 s each on 16 vCPUs (AMD EPYC).", "levels of the glass in our DFT code, once with HSE06 and twice with dielectric-dependent PBE0, 6 runs (114 atoms): 201 to 405 s each on 16 vCPUs (AMD EPYC, Intel Xeon).", "melt and quench of the insulator on the channel with PET-MAD, 10 runs (298 atoms): 1,437 to 3,565 s each on 16 vCPUs (AMD EPYC).", "r²SCAN relaxation of the stack in our DFT code, 10 runs (388 atoms): 409 to 1,476 s each on 16 vCPUs (AMD EPYC, Intel Xeon)."]}